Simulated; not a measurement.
{"film": "amorphous InGaZnO₄ (cooled at 3 K/ps)", "defect": "an oxygen vacancy", "method": "Plane-wave PAW DFT in VASP 6.6.1, with the potentials In_d, Ga_d_GW, Zn, O and H, at 450 eV, in a periodic amorphous cell of about 72 metal atoms, made self-consistent at the one k-point (¼, ¼, ¼). Each run begins with a rough one in PBEsol, which in a charged cell gives a BRMIX warning, as it starts from neutral atoms. Every run is a single point at a structure that r²SCAN relaxed in our DFT code, in a cell that a learned potential had quenched. A defect's structure is a minimum from a search about one site. It needn't be the lowest there, nor its charge the stable one. The cell has one defect for about 100 O, and a uniform background cancels any charge. Its O are matched to the perfect film's by the least movement, which also names any vacant site, and a distance from the defect is from the nearest of that site and its H. The O K edge is the absorption of X-rays by one O's 1s electron, in the dipole approximation, as the mean of three polarisations. The cell is made self-consistent, without spin, with a whole 1s electron or half of one taken from that O and from the cell, in the meta-GGA r²SCAN or LAK. With that density held, the empty levels are found at four special k-points. A line's energy is its level, plus the cost in total energy of the whole hole in the same functional, plus one constant for each method, which puts crystalline ZnO's highest peak at 537.6 eV, the median of seven published spectra, which span 1.1 eV. Lines are Gaussians, 1 eV wide at half height, and there are no vibrations or excitations of a second electron. Everything is for 528 to 548 eV. The edge is where the cross-section first reaches 0.25 Mb, the mean energy is weighted by it, and a peak is a maximum that stands out by 3% of the highest. An initial-state shift is the depth of r²SCAN's 1s level with no hole, less the mean in the perfect cell. For that, the levels of the half of the atoms that lie furthest from the defect are aligned with the perfect cell's. The O is the hydroxyl's, or at a vacancy the one within 4 Å whose level the vacancy changes most, up or down. It's compared with the O at the same site of the perfect film. A film's spectrum would be the mean over all its O. The initial-state shifts aren't corrected for the charged defect's periodic images or background. In, Ga and Zn count as bonded to O within 2.65, 2.35 and 2.5 Å, and to H within 2.45, 2.2 and 2.25, and H to O within 1.3.", "film's_making": "The film is modelled by 8 cubic, periodic and stoichiometric cells of 168 atoms, with no surface and no hydrogen of their own. A learned potential cooled each from a melt, at 3 K/ps from 1,900 to 700 K, at no pressure. r²SCAN relaxed the cells to zero pressure, though a cube keeps a shear stress of about 1 GPa, and aged them: it put a vacancy (neutral, and +2) or a proton at each O, or a hydride beside each metal atom, relaxed, undid that and relaxed again, and kept any form that was over 0.04 eV lower with no O–O or metal–metal bond. A wider search can still find lower ones. A sputtered or ALD film isn't made so, and its structure may differ.", "known_errors": "At three sites in r²SCAN with a whole hole, a 3×3×3 mesh in place of the four k-points changed the cross-section by 1% on average, and moved the edge and peaks by at most 0.1 eV, though a faint peak can come or go. No larger cell was tried, and no second code has repeated a spectrum.", "lab_check": "Six measured peaks of crystalline β-Ga₂O₃, In₂O₃ and Mg(OH)₂ were compared with our nearest ones. On the scale that we had fixed beforehand, from the highest peaks of ZnO and MgO, r²SCAN's with a whole hole were 1.0 eV off on average, or 30% of the peaks' spacing, which misses our bar of 15%. That matched different peaks of MgO, so after seeing the spectra we set the scale here on ZnO alone. On it the miss is 0.5 eV (15%) with a whole hole in either functional, which is no fresh test. Half a hole does as well on the oxides, but gives no separate first peak in the hydroxide. The heights weren't checked, and we found no measured spectrum of a film like these or of a defect.", "series": "O K edges: oxygen vacancies in amorphous InGaZnO₄ (cooled at 3 K/ps)", "cell": {"name": "cell 4, site 108", "atoms_with_no_defect": "In24 Ga24 Zn24 O96", "side_Å": 12.76, "film's_density_g/cm³": 5.88}, "charge": "+2", "metals_about_the_vacant_site_in_the_perfect_film": "In2Ga", "atoms_within_4_Å_of_the_defect_or_described_below,_by_their_numbers_in_this_cell,_xyz_in_Å": "the vacant site: 0.00 0.00 0.00; O 143: 0.05 -0.12 -2.21; In 15: 0.56 2.40 0.30; In 14: 1.69 -1.71 0.91; O 74: -0.27 -2.38 0.93; Ga 37: -1.71 -0.12 -1.95; O 113: 2.24 1.33 -0.43; O 99: 1.69 -0.14 2.19; O 136: -2.69 0.52 -0.58; O 101: -1.27 2.42 1.24; O 78: 2.09 -1.91 -1.14; Ga 38: -2.68 1.24 1.10; Zn 65: -1.74 -1.77 1.98; O 145: -0.32 2.73 -1.67; Zn 52: 2.91 -0.23 -1.57; O 85: -2.14 -1.96 -1.80; Zn 70: -0.94 -3.23 -0.66; Zn 50: 0.90 -1.88 -2.73; In 17: 1.06 1.71 -2.83; Zn 55: 0.57 0.06 3.70; O 154: -3.16 -0.37 2.01; O 82: 2.16 2.67 1.99; In 8: 3.46 0.98 1.75", "O": "atom 143", "is": "the most changed O within 4 Å", "neighbours_(and_how_many_O_each_metal_has)": "Ga at 1.78 Å (4 O), Zn at 2.02 Å (4 O), In at 2.18 Å (5 O)", "from_the_defect_Å": 2.22, "in_the_perfect_film": "Ga at 1.85 Å (4 O), Zn at 2.03 Å (4 O), Zn at 2.07 Å (4 O), Zn at 2.09 Å (4 O)", "moved_from_there_Å": 1.35, "initial-state_shift_in_r²SCAN_eV": -0.37, "of_which_the_change_from_the_perfect_film_eV": -0.66, "absorption_in_the_perfect_film": {"cross-section_in_Mb_at_every_0.5_eV_from_528_eV": {"r²SCAN, whole hole": "0.00 0.00 0.00 0.00 0.00 0.00 0.01 0.03 0.10 0.22 0.41 0.67 1.00 1.23 1.28 1.17 1.06 0.98 0.84 0.78 0.79 0.82 0.79 0.70 0.58 0.49 0.41 0.33 0.29 0.29 0.31 0.28 0.26 0.27 0.31 0.32 0.31 0.34 0.36 0.37 0.38", "r²SCAN, half a hole": "0.00 0.00 0.00 0.00 0.00 0.01 0.02 0.06 0.13 0.23 0.37 0.53 0.74 1.00 1.14 1.20 1.32 1.24 1.04 0.98 1.08 1.15 1.06 0.93 0.83 0.71 0.55 0.43 0.39 0.40 0.37 0.34 0.34 0.36 0.36 0.35 0.37 0.40 0.41 0.42 0.41", "LAK, whole hole": "0.00 0.00 0.00 0.00 0.00 0.00 0.01 0.04 0.11 0.24 0.44 0.70 1.01 1.19 1.23 1.14 1.03 0.95 0.83 0.76 0.75 0.76 0.73 0.65 0.55 0.46 0.39 0.32 0.28 0.28 0.29 0.27 0.26 0.27 0.31 0.32 0.31 0.33 0.35 0.36 0.38"}, "peaks_in_eV_(and_Mb)": {"r²SCAN, whole hole": "534.9 (1.28), 538.6 (0.82)", "r²SCAN, half a hole": "536.1 (1.33), 538.4 (1.15)", "LAK, whole hole": "534.9 (1.24)"}, "edge_eV": {"r²SCAN, whole hole": 532.6, "r²SCAN, half a hole": 532.59, "LAK, whole hole": 532.52}, "mean_energy_eV": {"r²SCAN, whole hole": 538.41, "r²SCAN, half a hole": 538.78, "LAK, whole hole": 538.36}}, "absorption_with_the_defect": {"cross-section_in_Mb_at_every_0.5_eV_from_528_eV": {"r²SCAN, whole hole": "0.00 0.00 0.00 0.00 0.01 0.03 0.10 0.23 0.42 0.56 0.69 0.79 0.85 0.85 0.77 0.66 0.66 0.76 0.76 0.72 0.76 0.79 0.69 0.61 0.62 0.57 0.51 0.49 0.45 0.40 0.41 0.42 0.42 0.40 0.34 0.29 0.29 0.30 0.28 0.28 0.32", "r²SCAN, half a hole": "0.00 0.00 0.00 0.00 0.02 0.05 0.14 0.27 0.39 0.49 0.57 0.68 0.90 0.97 0.80 0.70 0.78 0.86 0.84 0.86 0.98 0.96 0.82 0.80 0.80 0.75 0.71 0.62 0.53 0.51 0.54 0.56 0.53 0.45 0.37 0.36 0.36 0.33 0.32 0.34 0.37", "LAK, whole hole": "0.00 0.00 0.00 0.00 0.01 0.04 0.12 0.26 0.44 0.56 0.69 0.78 0.81 0.79 0.74 0.65 0.67 0.74 0.72 0.69 0.74 0.75 0.65 0.59 0.60 0.57 0.51 0.48 0.45 0.40 0.40 0.41 0.41 0.39 0.33 0.28 0.28 0.29 0.28 0.28 0.32"}, "peaks_in_eV_(and_Mb)": {"r²SCAN, whole hole": "534.2 (0.86), 536.7 (0.77), 538.4 (0.79), 543.7 (0.43)", "r²SCAN, half a hole": "534.3 (0.98), 538.2 (1.00), 543.4 (0.56)", "LAK, whole hole": "533.9 (0.81), 536.6 (0.74), 538.3 (0.76)"}, "edge_eV": {"r²SCAN, whole hole": 531.55, "r²SCAN, half a hole": 531.43, "LAK, whole hole": 531.46}, "mean_energy_eV": {"r²SCAN, whole hole": 538.45, "r²SCAN, half a hole": 538.76, "LAK, whole hole": 538.42}}, "change_from_the_perfect_film_eV": {"edge": {"r²SCAN, whole hole": -1.05, "r²SCAN, half a hole": -1.15, "LAK, whole hole": -1.06}, "mean energy": {"r²SCAN, whole hole": 0.05, "r²SCAN, half a hole": -0.01, "LAK, whole hole": 0.06}}, "run_times": ["r²SCAN ground state, with core levels and field gradients, in VASP, 2 runs (167 to 168 atoms): 926 to 1,107 s each on 16 vCPUs (AMD EPYC).", "r²SCAN single point with a core hole, and its absorption at that density, in VASP, 2 runs (167 to 168 atoms): 1,838 to 3,000 s each on 16 vCPUs (AMD EPYC, Intel Xeon).", "r²SCAN single point with half a core hole, and its absorption at that density, in VASP, 2 runs (167 to 168 atoms): 2,506 to 2,820 s each on 16 vCPUs (AMD EPYC).", "LAK single point with a core hole, and its absorption at that density, in VASP, 2 runs (167 to 168 atoms): 1,933 to 2,284 s each on 16 vCPUs (AMD EPYC, Intel Xeon).", "LAK ground state, with core levels and field gradients, in VASP, 2 runs (167 to 168 atoms): 609 to 720 s each on 16 vCPUs (AMD EPYC, Intel Xeon)."]}